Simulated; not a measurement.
{"formula": "La(BF4)3", "space_group": "P6_3/m", "property": "electric field gradients and quadrupole couplings", "method": {"name": "r²SCAN", "program": "dft", "known_error": "In our tests on 74 crystals, 83 quadrupole couplings of various elements lay typically 10% from the measured ones, and within 25% four times in five, though small ones can be far off."}, "notes": ["The gradients are for atoms at rest. Vzz is the tensor's principal value of largest size. A coupling is the size of eQVzz/h, for the isotope's tabulated quadrupole moment Q (Stone, IAEA, INDC(NDS)-0833, 2021). A site's number counts its element's sites in the structure's order.", "The remaining notes are on the crystal's structure and ground state.", "The gap of a halide in r²SCAN is typically 25 to 35% too narrow, by our tests."], "values": {"sites": {"La": {"Vzz_1e21_V_per_m2": -5.15, "asymmetry": 0.0, "isotope": "139La", "quadrupole_coupling_size_MHz": 25.7, "highest_NQR_line_MHz": 5.5}, "B": {"Vzz_1e21_V_per_m2": -0.98, "asymmetry": 0.04, "Vzz_axis": "at right angles to c (towards a neighbouring F)", "isotope": "11B", "quadrupole_coupling_size_MHz": 0.963, "highest_NQR_line_MHz": 0.481}, "F1": {"Vzz_1e21_V_per_m2": 15.1, "asymmetry": 0.11}, "F2": {"Vzz_1e21_V_per_m2": 14.6, "asymmetry": 0.04}, "F3": {"Vzz_1e21_V_per_m2": 15.7, "asymmetry": 0.03}}}, "structure": {"cell": {"a": 9.113, "c": 5.895}, "sites": [["La", "2c", "1/3", "2/3", 0.25], ["B", "6h", 0.3846, 0.0935, 0.25], ["F", "6h", 0.0243, 0.4698, 0.25], ["F", "6h", 0.2161, 0.0152, 0.25], ["F", "12i", 0.1996, 0.7421, 0.5563]], "relaxed_in": "r²SCAN", "starting_structure": "a guess, made by putting other elements into another crystal's structure, and relaxing or resizing it with learned potentials"}, "ground_state": {"method": "r²SCAN", "program": "dft", "energy_above_hull_meV_per_atom": 0, "magnetic_order": "none"}, "notes_on_the_results": {"notes": ["Among the atoms of B, Vzz lies along 3 different directions.", "By Löwdin's projections, B's p orbital along the axis of Vzz holds 0.51 electrons, and the two across it 0.50 each on average. These counts move charge from anions to cations, so they compare only between sites with like neighbours, and to about 0.03 electron. In our tests an imbalance of under 0.2 electron followed the gradient poorly."]}, "run_times": {"this_property": ["r²SCAN single point with electric field gradients (32 atoms, 112 k-points): 8 s on 16 vCPUs (AMD EPYC).", "r²SCAN single point (32 atoms, 112 k-points): 13 s on 16 vCPUs (AMD EPYC).", "Together these used 5.6 vCPU-minutes."]}}